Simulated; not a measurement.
{"material": "amorphous SiO₂/largely crystalline HfO₂ with an oxide layer of 50% Dy and 50% Sm", "family": "dipole layers between amorphous silica and largely crystalline hafnia", "design": {"dopant": "Dy", "codopant": "Sm", "share": 50}, "added_cations_1e14_per_cm2": {"Dy": 3.63, "Sm": 3.63}, "method": "Learned potentials made this structure. NEP89 quenched the two films, and PET-MAD relaxed them, and then, with every mass set to 25 u, melted the middle of the stack at 5000 K, held it at 3200 K for 4.5 ps, cooled it to 1400 K in 9 ps and then to 100 K, and relaxed it. r²SCAN in our DFT code at 500 eV (PAW, Γ point, dipole correction) then relaxed it for up to 12 steps, towards 0.12 eV/Å. Atoms tagged 0 stayed where the potentials put them, and those tagged 2 moved as one body. The undoped stacks' and crystalline oxides' values were calculated beforehand in our DFT code, with the same PAW files. A threshold shift is the vacuum step of a blank, which is the same stack with a layer of HfO₂, less this stack's. The learned potential is poor for open 4f shells, so it melted Y in place of Dy, and only the DFT relaxation tells the two apart. There Dy is trivalent, with its 4f electrons held in the core, so their levels are left out of the gap. The learned potential is poor for open 4f shells, so it melted Y in place of Sm, and only the DFT relaxation tells the two apart. There Sm is trivalent, with its 4f electrons held in the core, so their levels are left out of the gap.", "check_against_measurements": "This method missed its check: for six elements, differences between mean shifts were 0.32 V off, where 0.25 was allowed and predicting no change gives 0.44. That supports a large change's direction, and not its size. The other quantities are unchecked. Measured with Dy alone, in other stacks: about −0.25 V from a 1 nm cap, of which an unknown share reached the interface (Van Elshocht et al., Journal of Vacuum Science and Technology B 27, 209, 2009). No measured shift was compared for Sm.", "limits": "There is no silicon channel, gate metal or fixed charge, and the layer was put at the interface by hand. The potentials have no explicit long-range electrostatics. PET-MAD's energies favour large dipoles more than r²SCAN's do, so it probably exaggerates differences between layers. The slab's free faces can set its gap. The melt's height is fixed by an assumed volume for each oxide, which the added thickness mostly repeats.", "note": "This is one small glass. Its step scatters from glass to glass by 0.6 to 1.2 V, depending on the layer, so only the mean of many is a prediction. A state's shares are as our DFT code divides it among the atoms, and another division would give other shares.", "caution": "Some of these results are doubtful; see the notes after them.", "zero_of_the_shifts": "The blank only adds HfO₂ to HfO₂, which should shift nothing, yet its vacuum step lies 0.26 ± 0.05 V from that of the stack with no layer, for an unknown cause. So the zero of these shifts is unsure by about that much, and those from the blank were mostly more negative than the measured ones.", "threshold_shift_of_all_cells_V": {"mean": -0.524, "standard_error": 0.077, "cells": 128, "mean_from_the_stack_with_no_layer": -0.259}, "r2SCAN": {"vacuum_step_hafnia_less_silica_eV": -1.448, "slab_gap_eV": 3.01, "highest_filled_state_shares": {"O": 0.96, "Si": 0.02, "Hf": 0.0, "Dy": 0.01, "Sm": 0.01}, "lowest_empty_state_shares": {"O": 0.46, "Si": 0.0, "Hf": 0.53, "Dy": 0.0, "Sm": 0.0}, "threshold_shift_V": 0.674, "largest_force_left_eV_per_angstrom": 0.068, "dopants": {"Dy": {"effective_coordination_number": 4.67, "oxygen_bond_angstrom": 2.222, "share_of_its_oxygens_on_Si": 0.59, "share_of_its_oxygens_on_Hf": 0.45}, "Sm": {"effective_coordination_number": 5.5, "oxygen_bond_angstrom": 2.345, "share_of_its_oxygens_on_Si": 0.52, "share_of_its_oxygens_on_Hf": 0.48}}, "Si_O_Si_bridges": 40, "oxygens_on_one_Si": 16, "O_O_bonds": 0}, "structure_from_the_learned_potentials": {"cell_angstrom": [10.5, 10.5, 29.0], "elements": "O O O O O O Si O O O O Si O Si O O O O O O Si Si O O O Si O O Si Si O O Si O O O Si Si O O O Si O Si O Si O O O O O Si Si Si O O Si Si O Si O Si O Si O O O Si O O O Si O O O Hf O O O Hf Hf Hf O O O Hf Hf O O O O O O O O O O O Hf O O Hf O Hf O Hf O O Hf Hf O O Hf O O Hf Hf Hf O O O O O Hf Hf Hf O O O O O O Hf O O O Hf Hf O O Hf Hf O O O Dy Sm Dy Sm O Dy O Sm O O Dy O O O O O Sm O O", "tags": "10001101011011010100010001101011110100110100101110011000110110110010001012112222121121221212222111111221211221212112211222212111121221121112221211111111111111111111", "positions_angstrom": [[0.124, 5.917, 12.384], [0.661, 9.747, 8.039], [6.392, 0.08, 5.775], [7.056, 6.276, 7.664], [0.19, 1.673, 14.032], [6.627, 4.364, 9.561], [3.548, 4.322, 8.286], [3.552, 9.15, 12.938], [1.014, 5.761, 5.416], [2.159, 9.319, 10.51], [3.288, 7.182, 11.306], [2.032, 4.522, 5.715], [8.285, 10.449, 14.7], [6.819, 9.516, 9.803], [0.21, 8.219, 5.921], [8.77, 2.087, 9.351], [8.786, 9.761, 6.764], [3.674, 5.408, 9.454], [6.623, 9.384, 8.189], [3.448, 2.837, 8.934], [7.683, 5.137, 8.595], [6.849, 0.729, 14.394], [4.848, 4.446, 7.317], [6.923, 8.059, 5.839], [3.56, 4.6, 5.064], [10.274, 6.178, 9.385], [5.195, 5.311, 11.631], [0.083, 6.417, 7.828], [1.539, 10.233, 9.328], [8.781, 2.547, 7.789], [8.404, 10.043, 9.888], [2.445, 1.364, 12.483], [2.557, 8.504, 11.816], [2.668, 7.24, 14.589], [0.452, 0.403, 5.661], [9.093, 1.09, 11.851], [10.4, 6.648, 6.218], [6.131, 1.59, 6.342], [0.673, 4.961, 10.022], [9.154, 8.328, 12.55], [1.228, 3.154, 5.266], [1.005, 4.775, 11.608], [7.602, 1.926, 6.901], [0.953, 1.858, 6.227], [0.027, 7.484, 10.328], [5.069, 4.354, 5.71], [8.728, 5.824, 9.616], [6.745, 8.178, 10.707], [5.422, 2.752, 11.401], [2.431, 1.623, 6.837], [10.278, 2.245, 7.282], [1.526, 2.352, 13.333], [9.29, 0.822, 10.267], [3.51, 1.493, 8.029], [5.62, 2.829, 5.39], [5.017, 1.381, 7.495], [3.976, 8.105, 14.251], [6.239, 4.077, 11.12], [8.871, 6.285, 5.731], [3.724, 5.67, 11.04], [0.424, 0.676, 10.047], [7.275, 6.494, 6.073], [7.446, 4.283, 12.186], [10.352, 7.47, 11.955], [2.263, 4.556, 7.327], [8.531, 4.134, 7.657], [5.698, 0.033, 10.326], [10.399, 9.663, 6.594], [6.222, 5.468, 5.318], [3.064, 0.186, 8.838], [1.112, 8.349, 12.571], [7.186, 9.444, 6.654], [4.71, 4.569, 15.772], [4.035, 10.322, 23.924], [9.768, 3.939, 19.09], [9.286, 7.555, 19.632], [9.272, 2.675, 21.923], [7.532, 7.882, 23.879], [7.538, 10.324, 23.927], [5.783, 3.923, 23.507], [1.318, 0.179, 17.132], [7.534, 1.264, 22.402], [6.834, 3.754, 19.137], [6.112, 0.507, 18.27], [4.033, 2.629, 23.874], [9.404, 0.182, 19.739], [4.038, 6.509, 22.401], [9.285, 0.145, 22.113], [0.11, 9.126, 19.924], [4.032, 5.072, 23.932], [7.42, 4.782, 16.14], [2.278, 2.669, 21.921], [0.538, 5.069, 23.936], [9.28, 7.923, 21.921], [5.787, 0.146, 22.109], [7.741, 6.269, 20.292], [2.283, 3.262, 14.398], [1.411, 2.219, 17.673], [2.168, 2.121, 19.596], [2.381, 0.146, 18.866], [7.586, 6.54, 14.145], [5.787, 9.174, 23.499], [5.78, 2.672, 21.919], [5.65, 7.584, 19.569], [7.533, 5.074, 23.936], [8.384, 3.916, 20.318], [1.717, 8.502, 17.628], [0.528, 2.627, 23.877], [9.282, 3.924, 23.511], [5.747, 1.998, 19.457], [5.786, 5.393, 22.117], [5.758, 6.295, 18.147], [7.535, 6.512, 22.407], [0.775, 9.533, 15.501], [3.094, 0.82, 16.309], [2.288, 9.171, 23.499], [0.538, 6.506, 22.404], [4.571, 10.242, 16.988], [4.007, 6.894, 20.299], [2.294, 7.918, 21.915], [7.527, 2.63, 23.879], [4.042, 7.88, 23.872], [9.286, 5.397, 22.124], [1.316, 7.403, 15.996], [4.034, 1.26, 22.399], [8.407, 6.587, 15.988], [9.625, 6.581, 17.92], [2.237, 4.095, 19.325], [4.431, 8.901, 15.563], [0.543, 7.877, 23.871], [0.418, 1.42, 20.342], [2.286, 5.391, 22.114], [9.286, 9.175, 23.504], [1.642, 5.521, 16.896], [5.139, 7.166, 13.666], [0.536, 10.318, 23.93], [5.888, 4.54, 17.381], [0.775, 5.186, 18.663], [4.664, 2.946, 18.001], [2.283, 0.143, 22.11], [0.534, 1.259, 22.404], [2.284, 3.922, 23.507], [4.024, 1.51, 20.318], [5.787, 7.921, 21.915], [2.606, 4.788, 11.803], [7.831, 10.129, 16.982], [10.237, 10.054, 13.707], [2.86, 3.408, 16.403], [2.404, 8.602, 19.687], [7.091, 2.296, 14.11], [8.891, 2.823, 13.022], [0.56, 3.374, 12.281], [6.045, 5.083, 14.061], [8.013, 9.126, 19.33], [4.552, 8.918, 18.637], [4.564, 0.878, 11.853], [7.49, 8.153, 16.604], [6.105, 10.4, 13.219], [9.762, 0.374, 17.802], [6.082, 0.542, 15.82], [0.553, 6.502, 20.201], [6.939, 8.255, 12.804], [7.774, 1.614, 20.268], [10.126, 7.0, 15.161]]}, "structure_after_r2SCAN": {"cell_angstrom": [10.5, 10.5, 29.0], "elements": "O O O O O O Si O O O O Si O Si O O O O O O Si Si O O O Si O O Si Si O O Si O O O Si Si O O O Si O Si O Si O O O O O Si Si Si O O Si Si O Si O Si O Si O O O Si O O O Si O O O Hf O O O Hf Hf Hf O O O Hf Hf O O O O O O O O O O O Hf O O Hf O Hf O Hf O O Hf Hf O O Hf O O Hf Hf Hf O O O O O Hf Hf Hf O O O O O O Hf O O O Hf Hf O O Hf Hf O O O Dy Sm Dy Sm O Dy O Sm O O Dy O O O O O Sm O O", "tags": "10001101011011010100010001101011110100110100101110011000110110110010001012112222121121221212222111111221211221212112211222212111121221121112221211111111111111111111", "positions_angstrom": [[0.035, 5.81, 12.318], [0.661, 9.747, 8.039], [6.392, 0.08, 5.775], [7.056, 6.276, 7.664], [0.273, 2.011, 14.14], [6.605, 4.351, 9.519], [3.548, 4.322, 8.286], [3.673, 9.257, 12.897], [1.014, 5.761, 5.416], [2.07, 9.439, 10.611], [3.655, 7.445, 11.033], [2.032, 4.522, 5.715], [8.456, 10.462, 14.5], [6.842, 9.556, 9.8], [0.21, 8.219, 5.921], [8.762, 2.17, 9.363], [8.786, 9.761, 6.764], [3.695, 5.437, 9.414], [6.623, 9.384, 8.189], [3.448, 2.837, 8.934], [7.683, 5.137, 8.595], [7.105, 0.927, 14.348], [4.848, 4.446, 7.317], [6.923, 8.059, 5.839], [3.56, 4.6, 5.064], [10.295, 6.145, 9.372], [5.253, 5.389, 11.577], [0.083, 6.417, 7.828], [1.529, 10.265, 9.322], [8.781, 2.547, 7.789], [8.4, 10.164, 9.915], [2.259, 1.141, 12.626], [2.742, 8.537, 11.752], [2.976, 7.386, 14.678], [0.452, 0.403, 5.661], [9.217, 1.262, 11.847], [10.4, 6.648, 6.218], [6.131, 1.59, 6.342], [0.713, 4.909, 9.945], [9.474, 8.481, 12.462], [1.228, 3.154, 5.266], [1.096, 4.83, 11.521], [7.602, 1.926, 6.901], [0.953, 1.858, 6.227], [0.159, 7.422, 10.312], [5.069, 4.354, 5.71], [8.744, 5.81, 9.618], [6.873, 8.239, 10.718], [5.393, 2.82, 11.429], [2.431, 1.623, 6.837], [10.278, 2.245, 7.282], [1.633, 2.448, 13.32], [9.313, 0.928, 10.267], [3.51, 1.493, 8.029], [5.62, 2.829, 5.39], [5.017, 1.381, 7.495], [4.199, 8.329, 14.264], [6.243, 4.112, 11.084], [8.871, 6.285, 5.731], [3.839, 5.863, 10.949], [0.43, 0.764, 9.984], [7.275, 6.494, 6.073], [7.493, 4.345, 12.084], [10.53, 7.419, 11.948], [2.263, 4.556, 7.327], [8.531, 4.134, 7.657], [5.693, 0.038, 10.36], [10.399, 9.663, 6.594], [6.222, 5.468, 5.318], [3.064, 0.186, 8.838], [1.428, 8.031, 12.556], [7.186, 9.444, 6.654], [5.004, 4.616, 15.706], [4.537, 10.508, 23.793], [10.149, 4.119, 18.946], [9.797, 7.782, 19.506], [9.774, 2.862, 21.791], [8.034, 8.068, 23.747], [8.04, 10.511, 23.796], [6.285, 4.109, 23.375], [1.698, 0.344, 16.914], [8.036, 1.451, 22.27], [7.235, 3.896, 19.015], [6.56, 0.625, 18.23], [4.535, 2.816, 23.742], [9.896, 0.399, 19.582], [4.54, 6.696, 22.269], [9.787, 0.332, 21.982], [0.609, 9.353, 19.79], [4.534, 5.259, 23.801], [7.765, 4.912, 16.087], [2.78, 2.855, 21.79], [1.04, 5.255, 23.805], [9.782, 8.109, 21.79], [6.289, 0.333, 21.978], [8.199, 6.511, 20.13], [2.611, 3.39, 14.136], [1.784, 2.401, 17.571], [2.713, 2.304, 19.394], [3.133, 0.371, 18.452], [7.858, 6.757, 14.121], [6.289, 9.361, 23.368], [6.282, 2.859, 21.787], [6.163, 7.687, 19.372], [8.035, 5.26, 23.805], [8.795, 4.058, 20.188], [2.042, 8.755, 17.492], [1.03, 2.813, 23.746], [9.784, 4.11, 23.38], [6.209, 2.119, 19.377], [6.288, 5.58, 21.985], [6.066, 6.331, 18.015], [8.037, 6.699, 22.275], [1.065, 9.695, 15.357], [3.386, 1.092, 15.997], [2.79, 9.358, 23.368], [1.04, 6.693, 22.273], [4.849, 10.555, 16.971], [4.53, 7.065, 20.183], [2.796, 8.105, 21.783], [8.029, 2.817, 23.748], [4.544, 8.066, 23.741], [9.788, 5.583, 21.993], [1.54, 7.521, 15.983], [4.536, 1.447, 22.268], [8.72, 6.714, 15.919], [10.167, 6.836, 17.771], [2.68, 4.271, 19.26], [4.663, 9.211, 15.518], [1.045, 8.064, 23.74], [0.99, 1.563, 20.18], [2.788, 5.577, 21.983], [9.788, 9.362, 23.373], [2.003, 5.618, 16.773], [5.379, 7.429, 13.649], [1.038, 10.504, 23.798], [6.22, 4.584, 17.273], [1.21, 5.313, 18.559], [5.003, 2.943, 17.926], [2.785, 0.329, 21.979], [1.036, 1.445, 22.272], [2.786, 4.109, 23.375], [4.498, 1.612, 20.227], [6.289, 8.108, 21.783], [2.627, 5.208, 11.789], [8.196, 10.27, 16.879], [10.66, 10.287, 13.45], [3.175, 3.474, 16.173], [2.955, 8.793, 19.54], [7.451, 2.473, 14.125], [9.092, 3.086, 12.937], [0.828, 3.364, 12.117], [6.239, 5.302, 13.948], [8.532, 9.361, 19.225], [5.07, 9.024, 18.449], [4.577, 0.922, 11.884], [7.85, 8.25, 16.688], [6.177, 10.727, 13.221], [10.17, 0.562, 17.641], [6.423, 0.766, 15.818], [1.03, 6.677, 20.072], [7.231, 8.594, 12.84], [8.277, 1.829, 20.137], [10.414, 7.099, 15.025]]}, "notes_on_the_results": {"known_limit": "Where our DFT code holds a lanthanide's 4f shell in the core, it uses pslibrary's PAW files with an added f projector. That projector was set by agreement with VASP, so a repeat in VASP isn't wholly independent. "}, "run_times": ["melt and quench of 2 cells with the learned potential PET-MAD, 64 runs (164 atoms): 3,714 to 6,602 s each on 4 vCPUs (AMD EPYC).", "r²SCAN relaxation in our DFT code, 128 runs (164 atoms): 125 to 1,239 s each on 16 vCPUs (AMD EPYC, Intel Xeon).", "HSE06 single point in our DFT code, 4 runs (164 atoms): 522 to 854 s each on 16 vCPUs (AMD EPYC, Intel Xeon)."]}